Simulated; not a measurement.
{"formula": "Na2MnF5", "space_group": "P2_1/c", "property": "electronic permittivity and Born charges", "method": {"name": "HSE06 perturbation theory, with the ions held, on the structure from r²SCAN+U (U = 1.7 eV on Mn), in its magnetic order", "program": "dft", "known_error": "In our tests of HSE06 on 15 magnetic insulators, beside four in which it gave no value or didn't finish, the electronic permittivity was typically 6% from the measured one, and no crystal's mean error was much over 10%, except in two compounds of Eu, whose values were 20 and 51% too high."}, "notes": ["The indices and the reflectance, at normal incidence, hold well below the gap and above the vibrations, and the polarisability is by Clausius and Mossotti's relation. A single permittivity is a mean over directions, and the single index and the reflectance follow from the mean electronic permittivity. The principal indices are listed lowest first, and the birefringence is their spread.", "Tensors have x along a and y in the plane of a and b, and a Born tensor is that of the atom at its site's listed position, with a row for each direction of the field. An element's sites are numbered in the structure's order.", "The structure's stability wasn't tested in HSE06.", "The remaining notes are on the crystal's structure and ground state.", "In our tests on five chlorides and bromides, the gap in r²SCAN with a U was up to 1.5 eV too narrow. We have tested no fluoride, whose gap may be several eV too narrow.", "r²SCAN+U can choose the wrong magnetic order, or give one to a crystal that really has none."], "values": {"electronic_permittivity": 2.03, "refractive_index": 1.42, "principal_refractive_indices": [1.403, 1.434, 1.437], "birefringence": 0.034, "reflectance_below_the_gap": 0.031, "electronic_polarisability_Å3_per_formula_unit": 6.26, "electronic_permittivity_tensor": [[1.97, 0, 0.01], [0, 2.07, 0], [0.01, 0, 2.05]], "born_charges_e": [{"site": "Na1", "mean": 1.09, "tensor": [[1.06, -0.01, -0.04], [0.02, 1.16, 0], [-0.01, 0.07, 1.06]]}, {"site": "Na2", "mean": 1.11, "tensor": [[1.04, -0.01, 0.02], [0, 1.11, -0.01], [-0.01, -0.02, 1.19]]}, {"site": "Mn1", "mean": 2.93, "tensor": [[2.82, 0.01, 0.08], [0.14, 3.11, 0], [0.06, 0, 2.86]]}, {"site": "Mn2", "mean": 2.9, "tensor": [[2.8, 0.04, 0.03], [-0.09, 2.9, -0.03], [0.05, 0.05, 2.99]]}, {"site": "F1", "mean": -1.01, "tensor": [[-0.75, 0.02, 0.09], [0, -0.84, -0.32], [0.07, -0.3, -1.44]]}, {"site": "F2", "mean": -1.01, "tensor": [[-0.85, 0.28, -0.12], [0.25, -1.41, 0.35], [-0.1, 0.33, -0.77]]}, {"site": "F3", "mean": -1.1, "tensor": [[-1.7, 0.01, -0.01], [0.01, -0.92, -0.03], [0, 0, -0.68]]}, {"site": "F4", "mean": -0.99, "tensor": [[-0.82, 0.13, -0.15], [0.11, -0.99, 0.45], [-0.14, 0.38, -1.17]]}, {"site": "F5", "mean": -1.0, "tensor": [[-0.78, 0.16, 0.15], [0.13, -1.11, -0.45], [0.13, -0.43, -1.11]]}]}, "structure": {"cell": {"a": 7.704, "b": 5.21, "c": 10.801, "beta": 108.87}, "sites": [["Na", "4e", 0.1503, 0.0145, 0.3698], ["Na", "4e", 0.3443, 0.5637, 0.182], ["Mn", "2a", 0, 0, 0], ["Mn", "2b", 0.5, 0, 0], ["F", "4e", 0.0504, 0.6501, 0.6675], ["F", "4e", 0.11, 0.1973, 0.5728], ["F", "4e", 0.2503, 0.6709, 0.5027], ["F", "4e", 0.3787, 0.2147, 0.8615], ["F", "4e", 0.4957, 0.749, 0.8767]], "relaxed_in": "r²SCAN+U (U = 1.7 eV on Mn)", "starting_structure": "a calculated one from the Materials Project"}, "ground_state": {"method": "r²SCAN+U", "program": "dft", "energy_above_hull_meV_per_atom": 0, "magnetic_order": "antiferromagnetic"}, "run_times": {"this_property": ["HSE06 single point (32 atoms, 12 k-points, spin-polarised): 6.0 min on 16 vCPUs (Intel Xeon).", "HSE06 DFPT permittivity and Born charges with their ground state (32 atoms, 12 k-points, further k-points of its own for the field's response, spin-polarised): 13 min on 32 vCPUs (Intel Xeon).", "Together these used 8.3 vCPU-hours."]}}